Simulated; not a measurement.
{"formula": "MgIn2VF6", "space_group": "Fm-3m", "property": "refractive index and optical absorption", "method": {"name": "r²SCAN+U by independent particles, moved to HSE06's gap, without excitons, local fields, phonons or spin–orbit coupling", "program": "dft", "known_error": "We have no test on magnets, and in our tests on 54 other crystals with direct gaps over 1.2 eV, it missed the refractive index measured below the gap by 3% on average."}, "notes": ["In a magnet one shift for all transitions is crude, and those within an ion's own shell, which colour many such crystals, are missing.", "Spin–orbit coupling, which is left out, may change the gap and this spectrum.", "The onsets share the error of HSE06's gap. In our tests on 44 magnetic insulators of 3d metals, HSE06 missed the measured gap, mostly an edge of absorption, by 0.7 eV on average, and was usually too wide.", "The remaining notes are on the crystal's structure and ground state.", "In our tests on five chlorides and bromides, the gap in r²SCAN with a U was up to 1.5 eV too narrow. We have tested no fluoride, whose gap may be several eV too narrow.", "r²SCAN+U can choose the wrong magnetic order, or give one to a crystal that really has none."], "caution": "Some of these results are doubtful; see the notes after them.", "structure": {"cell": {"a": 8.254}, "sites": [["Mg", "4a", 0, 0, 0], ["In", "8c", 0.25, 0.25, 0.25], ["V", "4b", 0.5, 0.5, 0.5], ["F", "24e", 0.244, 0, 0]], "relaxed_in": "r²SCAN+U (U = 1 eV on V)", "starting_structure": "a calculated one from the Alexandria database"}, "values": {"refractive_index_at_long_wavelengths": 1.88, "electronic_permittivity": 3.55, "refractive_index_at_589_nm": 1.95, "abbe_number": null, "onset_of_direct_absorption_at_1_per_μm_eV": 3.95, "onset_above_band_gap_eV": 1.34, "onset_of_direct_absorption_at_10_per_μm_eV": 4.36, "direct_absorption_at_589_nm_per_μm": 0, "efficiency_of_an_ideal_solar_cell_0.5_μm_thick_by_direct_absorption_percent": 1.5}, "ground_state": {"method": "r²SCAN+U", "program": "dft", "energy_above_hull_meV_per_atom": 76, "magnetic_order": "ferromagnetic", "kind_of_order_is_decided_in_this_method": false}, "notes_on_the_results": {"notes": ["Every transition is moved up by 0.84 eV, which makes the least direct gap 2.61 eV, as in HSE06. That is also its band gap.", "The transition across r²SCAN+U's least direct gap, at X, is forbidden or nearly so: its Kane energy 2|p|²/m is under 0.01 eV. The first transition at that point whose mean Kane energy is 1 eV or more lies 1.65 eV higher.", "Direct absorption that is under 1 per μm, but can still matter in a thick piece, begins at the least direct gap of 2.61 eV.", "Up to 10 eV, the mean ε₂, smoothed, has peaks of 5.2 at 5.6 eV and 3.6 at 7.7 eV.", "The index rises by 0.0531 from 656 to 486 nm, for an Abbe number of 17.9, which doesn't count, since the crystal absorbs at or near those wavelengths.", "Sunlight (AM1.5G) offers 5.0 mA/cm² above the band gap of 2.61 eV, of which a film 500 nm thick on a mirror, with no reflection at its front, absorbs 0.7. With only the radiative loss of a perfect absorber with that gap, a film's efficiency would be 1.5%.", "The remaining notes are on the crystal's structure and ground state.", "The magnetic order is undecided, since the lowest states are too close to rank with confidence.", "The gap depends on the order: in r²SCAN+U and on the same k-points, another state, with opposed spins and no net moment, has a gap that is 0.07 eV wider."]}, "run_times": {"this_property": ["HSE06 single point (10 atoms, 4×4×4 k-mesh, spin-polarised): 13 s on 16 vCPUs (AMD EPYC).", "r²SCAN+U single point with independent-particle optics, 2 runs (10 atoms, 8×8×8 k-mesh, spin-polarised): 26 s (1 k-point for the optics, 20 empty bands) and 4.4 min (36 empty bands) on 4 vCPUs (AMD EPYC).", "Together these used 23 vCPU-minutes."]}}